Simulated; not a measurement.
{"formula": "CuMn2V3(PO4)6", "space_group": "P1", "property": "effective masses", "method": {"name": "r²SCAN+U without spin–orbit coupling or phonons, as the bare bands' conductivity masses, averaged over each edge's carriers at 300 K", "program": "The DFT code and BoltzTraP2 26.3.1"}, "notes": ["A carrier's mass is the harmonic mean over directions.", "The distance to the next band is the least at one k-point, among the states within 0.1 eV of the edge.", "The moments are held in their order, which a real crystal may have lost at 300 K. Another order, even of nearly the same energy, can halve or double a heavy mass.", "Values are capped at 50 mₑ. A heavier mass is only rough, and the interpolation's noise can make it far too light.", "These masses can depend strongly on the U, and with the same U two codes differed by a quarter in one of our tests. Real carriers in such a crystal may hop as small polarons, which are left out.", "The remaining notes are on the crystal's structure and ground state.", "r²SCAN binds monovalent Cu in oxides too weakly against divalent Cu and the metal, by about 0.1 eV for each Cu atom in our test against measurement. So it makes Cu₂O unstable against CuO and Cu, though the real one is stable.", "r²SCAN+U can choose the wrong magnetic order, or give one to a crystal that really has none.", "With a U, an order of the d orbitals can distort a crystal far more than it really does."], "caution": "Some of these results are doubtful; see the notes after them.", "structure": {"cell": {"a": 8.428, "b": 8.435, "c": 8.491, "alpha": 90.81, "beta": 119.24, "gamma": 119.08}, "sites": [["Cu", "1a", 0, 0, 0], ["Mn", "1a", 0.289, 0.8671, 0.1457], ["Mn", "1a", 0.2895, 0.3618, 0.6496], ["V", "1a", 0.0027, 0.5053, 0.5082], ["V", "1a", 0.5822, 0.7205, 0.2928], ["V", "1a", 0.5859, 0.2158, 0.7967], ["P", "1a", 0.0839, 0.9062, 0.6897], ["P", "1a", 0.0948, 0.4042, 0.9081], ["P", "1a", 0.4992, 0.8127, 0.6058], ["P", "1a", 0.5119, 0.3246, 0.4086], ["P", "1a", 0.7932, 0.607, 0.1103], ["P", "1a", 0.7976, 0.1098, 0.1918], ["O", "1a", 0.1026, 0.9079, 0.8778], ["O", "1a", 0.1138, 0.7512, 0.6429], ["O", "1a", 0.1264, 0.2491, 0.9579], ["O", "1a", 0.1265, 0.4389, 0.7426], ["O", "1a", 0.2687, 0.1019, 0.7113], ["O", "1a", 0.2691, 0.6003, 0.0736], ["O", "1a", 0.2949, 0.6181, 0.5622], ["O", "1a", 0.3596, 0.1368, 0.2491], ["O", "1a", 0.4743, 0.3056, 0.5705], ["O", "1a", 0.4803, 0.8117, 0.4147], ["O", "1a", 0.4871, 0.9847, 0.6527], ["O", "1a", 0.4915, 0.4884, 0.3486], ["O", "1a", 0.6138, 0.9418, 0.2025], ["O", "1a", 0.617, 0.4432, 0.9148], ["O", "1a", 0.6641, 0.6698, 0.1423], ["O", "1a", 0.6707, 0.1686, 0.0297], ["O", "1a", 0.6952, 0.8245, 0.7617], ["O", "1a", 0.7489, 0.3822, 0.4952], ["O", "1a", 0.8655, 0.8699, 0.525], ["O", "1a", 0.8689, 0.3614, 0.8495], ["O", "1a", 0.8849, 0.528, 0.2667], ["O", "1a", 0.9335, 0.0613, 0.1654], ["O", "1a", 0.9569, 0.2703, 0.3892], ["O", "1a", 0.9829, 0.7674, 0.1108]], "relaxed_in": "r²SCAN+U (U = 1.7 eV on Mn and 1 eV on V)", "starting_structure": "a calculated one from the Materials Project"}, "values": {"electron_mass_mₑ": 35, "electron_masses_by_direction_mₑ": {"at 5° from the normal to the bc plane": 17, "along b": "over 50", "at 5° from c": "over 50"}, "electron_density_of_states_mass_mₑ": 15, "effective_density_of_conduction_states_at_300_K_per_cm3": 1.5e+21, "distance_to_the_next_conduction_band_of_its_spin_eV": 0.01, "hole_mass_mₑ": 35, "hole_masses_by_direction_mₑ": {"normal to the bc plane": 13, "along [01−1]": "over 50", "along [011]": "over 50"}, "hole_density_of_states_mass_mₑ": 13, "effective_density_of_valence_states_at_300_K_per_cm3": 1.1e+21, "distance_to_the_next_valence_band_of_its_spin_eV": 0.62}, "ground_state": {"method": "r²SCAN+U", "program": "dft", "energy_above_hull_meV_per_atom": 31, "magnetic_order": "antiferromagnetic", "kind_of_order_is_decided_in_this_method": false}, "notes_on_the_results": {"notes": ["Electrons: 17.2 mₑ at 5° from the normal to the bc plane, 57 along b and 92 at 5° from c, with a harmonic mean of 34.8. Their density-of-states mass, with all bands and valleys, is 15.0 mₑ. At the edge's own wavevector, the next band of its spin lies 0.05 eV higher. Among the states within 0.1 eV of the edge, that vertical distance falls to about 0.01 eV.", "Holes: 13.2 mₑ normal to the bc plane, 100 along [01−1] and 4300 along [011], with a harmonic mean of 35.0. Their density-of-states mass, with all bands and valleys, is 12.6 mₑ. At the edge's own wavevector, the next band of its spin lies 0.65 eV lower. Among the states within 0.1 eV of the edge, that vertical distance falls to about 0.62 eV.", "HSE06 puts a band edge in another valley, so the masses may differ from these.", "The gap of these bands, 0.41 eV, is well under HSE06's, 2.38, but HSE06 can overstate the gaps of such compounds, so either may be the nearer.", "The real crystal may be a metal, without these band edges.", "The magnetic cell is twice as large as the crystal's primitive cell. That folds the bands, so the next band can be the same one, brought from another wavevector.", "The remaining notes are on the crystal's structure and ground state.", "The crystal's relaxation began in space group R3 with 36 atoms in the primitive cell, and didn't keep that symmetry.", "The magnetic order is undecided, since the lowest states are too close to rank with confidence.", "The gap depends on the order: in r²SCAN+U and on the same k-points, another state, with a net moment of 12.0 μB per formula unit, has a gap that is 0.12 eV narrower.", "The crystal has moments on Cu, which has no U, and in our tests on such compounds the gap in r²SCAN+U was typically a third of HSE06's."], "on_the_method": {"known_error": "We have no test on magnets or on bands as narrow as its electrons' and holes', whose masses depend strongly on the functional and the U, and whose real carriers often hop as small polarons."}}, "run_times": {"this_property": ["r²SCAN+U single point with band energies, 6 runs (72 atoms, 64 k-points, spin-polarised): from 3.4 min (bands at 36 k-points) to 11 min (bands at 160 k-points) on 16 vCPUs (AMD EPYC), summing to 53 min.", "BoltzTraP2, band interpolation and Boltzmann transport (72 atoms, 14 bands, 168 irreducible k-points): 5 s on 4 vCPUs (AMD EPYC).", "Together these used 14 vCPU-hours."]}}